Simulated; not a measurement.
{"formula": "RaRh4O8", "space_group": "R-3m", "property": "optical response and colour of a metal", "method": {"name": "r²SCAN", "program": "dft", "known_error": "In our tests on 21 metals, its reflectance near 633 nm missed the measured one by 4 percentage points in the median, but by 19 to 28 in copper, TiN and AuAl₂, and in an earlier test by 38 in VN."}, "notes": ["The spectrum is that of independent particles, without local fields or spin–orbit coupling. The free electrons' damping isn't calculated, but taken as 0.1 eV. The transitions between bands are smeared by 0.1 eV, and their lifetimes, which would smooth peaks and dips, are left out.", "A reflectance is a flat surface's at normal incidence, and the colour is that of its mirror reflection in daylight. They and ε are means over polarisations. The film is free-standing and has that mean ε, and the sunlight is AM1.5G. The sphere is far smaller than the wavelength, and a value for a range is a mean over photon energy. The dip is the lowest clear local minimum from 390 to 750 nm, and its place is only rough.", "Correlation, which makes the electrons of a narrow d band heavier, is left out, so the real plasma energies are probably lower.", "The lowest plasmon is taken as the first energy at which ε₁ rises through zero with an ε₂ under 2, or under 5 if that zero is sharp. The strongest peak of energy loss can lie far higher.", "The remaining notes are on the crystal's structure and ground state.", "Nearly all the compounds of Ra from which the hull is built are copies of like elements' compounds, so a missing competing phase is likelier than usual."], "structure": {"cell": {"a": 6.135, "c": 18.862}, "sites": [["Ra", "3a", 0, 0, 0], ["Rh", "3b", 0, 0, 0.5], ["Rh", "9d", 0.5, 0, 0.5], ["O", "6c", 0, 0, 0.2155], ["O", "18h", 0.1658, 0.8342, 0.5524]], "relaxed_in": "r²SCAN", "starting_structure": "a guess, made by putting other elements into another crystal's structure, with its cell estimated from like compounds, by learned potentials and a fit to DFT's volumes"}, "values": {"unscreened_plasma_energy_of_free_electrons_eV": 1.49, "least_unscreened_plasma_energy_over_polarisations_eV": 0.14, "polarisation_of_plasmon_and_onset": "across c", "lowest_plasmon_eV": 6.76, "interband_onset_eV": null, "reflectance_percent": {"450 nm": 27, "550 nm": 19, "633 nm": 14, "650 nm": 14}, "permittivity_at_633_nm": {"ε1": 4.8, "ε2": 0.48}, "dip_in_reflectance": {"wavelength_nm": 720, "reflectance_percent": 13}, "interband_ε2": {"0.5 eV": 3.5, "0.75 eV": 2.5, "1 eV": 2.3, "1.25 eV": 1.9, "1.5 eV": 1.4, "2 eV": 0.37, "3 eV": 4.0, "5 eV": 5.0}, "colour_CIELAB": {"L*": 50, "a*": -4, "b*": -12, "C*": 13}, "sunlight_absorbed_by_an_opaque_piece_percent": 81, "daylight_through_a_10_nm_film_percent": 87, "width_of_hyperbolic_range_eV": 0.32, "absorption_of_a_small_sphere_in_water_um2_per_um3": {"400 to 700 nm": 5.5, "700 to 1350 nm": 5.5}, "mean_interband_ε2_from_800_to_2500_nm": 2.2}, "ground_state": {"method": "r²SCAN", "program": "dft", "energy_above_hull_meV_per_atom": 57, "magnetic_order": "none"}, "notes_on_the_results": {"notes": ["The free electrons' plasma energy is 1.49 eV (1.8 across c and 0.1 along c). The plasmon is given for light polarised across c, where the crystal conducts best. That polarisation's ε₁ first rises through zero at 0.87 eV, but with an ε₂ of 3.5 that is too damped to count as a plasmon. With such a loss a zero counts only if its width is under a fifth of its energy, and this one's width is 0.40 eV. The lowest zero that is sharp, or has little loss, is the plasmon at 6.76 eV. By axis, the lowest plasmons are: 6.76 eV (a zero at 0.87 eV is too damped) across c and none under 8 eV along c.", "Up to 8 eV, the mean ε₂ of the transitions between bands has local peaks of 5.8 at 2.8 eV, 7.9 at 6.1 eV and 9.0 at 7.0 eV. For light polarised across c, the ε₂ of the transitions between bands is already over 1 at 0.3 eV, the lowest energy that is looked at, so no onset is given. But it falls under 1 higher up. Counting only energies below 5 eV, it stays there longest from 1.85 eV, and that stretch ends at 2.49 eV. A clear window, in which it stays under 1 just above the plasmon, is looked for only where the plasmon lies under 5 eV.", "Between 0.5 and 5 eV, a small sphere of it in water absorbs with its most prominent peak at 3.56 eV, where its cross-section for each volume is 19 μm² per μm³ and ε is 3.7 + 5.0i. By 5 eV that cross-section has risen further, to 25. The sphere's plasmon needs ε₁ near −3.5 and a small ε₂.", "From 0.3 eV, the lowest energy that is looked at, to 0.62 eV the crystal is hyperbolic: ε₁ is negative for one polarisation and positive for another, and in both larger in size than ε₂. The loss matters least at 0.36 eV, where ε is −31 + 14i across c and 4.3 + 0.54i along c. Its upper end is set by the negative ε₁, and just beyond it ε is −5.6 + 5.8i across c."]}, "run_times": {"this_property": ["r²SCAN single point with independent-particle optics (13 atoms, 320 k-points, 87 empty bands, k·p interpolation between the k-points): 87 min on 4 vCPUs (Intel Xeon)."]}}